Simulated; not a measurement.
{"formula": "BiSI", "space_group": "Pnma", "property": "band gap under pressure", "method": {"name": "r²SCAN+rVV10, from cells of slightly less and more volume with the shape and atoms relaxed, at 0 K", "program": "dft", "known_error": "In our tests of r²SCAN on nine mostly stiff crystals without moments, the gap's dE/d ln V was on average 1.0 eV from the measured one and its dE/dP 7 meV per GPa, though a soft crystal's error per GPa can be many times that."}, "notes": ["Its molecules, chains or layers are only weakly bound to one another, so the modulus, and any slope per GPa, is rough.", "The slopes leave out spin–orbit coupling, which can change them.", "The remaining notes are on the crystal's structure and ground state.", "Without spin–orbit coupling, the gap in r²SCAN+rVV10 of a compound of Pb, Bi or Po can be far wider than the real one, as it is in PbTe and Bi₂Te₃.", "With spin–orbit coupling a gap in r²SCAN+rVV10 is usually too narrow, so it needn't be nearer the real one than the gap without."], "caution": "The crystal's structure or ground state is in some doubt; see the notes after the results.", "structure": {"cell": {"a": 8.578, "b": 4.174, "c": 10.357}, "sites": [["Bi", "4c", 0.1298, 0.25, 0.1232], ["S", "4c", 0.3409, 0.25, 0.4521], ["I", "4c", 0.5094, 0.25, 0.8287]], "relaxed_in": "r²SCAN+rVV10", "starting_structure": "a measured one from the Crystallography Open Database"}, "values": {"gap_slope_with_pressure_meV_per_GPa": -49.9, "gap_slope_with_log_volume_eV": 1.03, "least_direct_gap_slope_with_log_volume_eV": 1.03, "hydrostatic_bulk_modulus_GPa": 20.7}, "ground_state": {"method": "r²SCAN+rVV10", "program": "dft", "energy_above_hull_meV_per_atom": 0, "band_gap_eV": 2.07, "band_gap_with_spin_orbit_eV": 1.33, "magnetic_order": "none"}, "notes_on_the_results": {"notes": ["With 2% less and more volume (steps of 0.02 in ln V), and the shape and atoms relaxed, the pressure changes by +0.45 and −0.38 GPa, which is a bulk modulus of 20.7 GPa. Each 1% of volume changes a by 0.39%, b by 0.10% and c by 0.51%.", "The r²SCAN+rVV10 gap changes by −19 meV when squeezed and by +22 meV when stretched, so dE/d ln V is 1.03 eV and dE/dP is −49.9 meV per GPa.", "The least direct gap changes by −19 meV when squeezed and by +22 meV when stretched, so its dE/d ln V is 1.03 eV and its dE/dP is −49.7 meV per GPa.", "The remaining notes are on the crystal's structure and ground state.", "Only estimates put some other structures of this formula higher, so one may still be lower. They rest partly on a stored DFT result in the DFT code's r²SCAN, shifted by a fit to the scale of the DFT code's r²SCAN+rVV10, and partly on a structure that a learned potential relaxed, and DFT didn't."]}, "run_times": {"this_property": ["r²SCAN+rVV10 relaxation in a fixed cell, 6 runs (12 atoms, 120 k-points): from 17 s (4 steps) to 31 s (5 steps) on 16 vCPUs (AMD EPYC), summing to 2.3 min.", "r²SCAN+rVV10 single point with band energies, 3 runs (12 atoms, 36 k-points, bands at 43 k-points): 7 to 11 s each on 16 vCPUs (AMD EPYC), summing to 28 s.", "Together these used 45 vCPU-minutes."]}}